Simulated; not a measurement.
{"formula": "TiMnPd6", "space_group": "P4/mmm", "property": "surface energy and work function", "of": {"face": "(1 0 0)", "terminations": ["TiMnPd2, with 4 Pd at 1.95 Å beneath it as cut", "4 Pd, with TiMnPd2 at 1.95 Å beneath it as cut"]}, "method": {"name": "r²SCAN on a slab", "program": "dft", "known_error": "In our r²SCAN tests on four faces of Fe and Ni, work functions were 0.25 to 1.0 eV too low, and Fe's mean surface energy matched measurement; other magnets' are untested."}, "notes": ["The slab was started in the crystal's magnetic order, and no other was tried at the face.", "The surface stress is rough: in our test on one face of a metal, it went from 0.8 to 1.9 N/m with the mesh and the thickness.", "The moments are sizes, for each element's outermost atoms, however deep those lie. Each is within a sphere whose radius is about 0.4 of its atom's shortest bond, so a change in that bond at the face changes the value by that alone.", "The slab's two sides differ, so its energy and stress are their means, and any pair of numbers is in the order of the terminations.", "The slab is bare and stoichiometric. A learned potential (PET-OMat) chose its cut and starting positions, from which r²SCAN relaxed it, with its middle held. A reconstruction may have been missed, and no other thickness was tried.", "The remaining notes are on the crystal's structure and ground state.", "r²SCAN can give a metal moments that are too large, or that the real one lacks, and can choose the wrong order."], "caution": "The crystal's structure or ground state is in some doubt; see the notes after the results.", "structure": {"cell": {"a": 3.895, "c": 7.819}, "sites": [["Ti", "1a", 0, 0, 0], ["Mn", "1b", 0, 0, 0.5], ["Pd", "1c", 0.5, 0.5, 0], ["Pd", "1d", 0.5, 0.5, 0.5], ["Pd", "4i", 0, 0.5, 0.2451]], "relaxed_in": "r²SCAN", "starting_structure": "a calculated one from the Alexandria database", "slab": {"atoms": 48, "thickness_A": 11.7, "surface_cell": {"a": 3.9, "b": 15.64, "gamma": 90.0}}}, "values": {"mean_surface_energy_J_per_m2": 1.83, "work_function_eV": [4.46, 4.76], "mean_tensile_surface_stress_averaged_over_directions_N_per_m": 1.7, "outer_atoms_move_out_from_slab_middle_A": [{"Ti": -0.23, "Mn": -0.05, "Pd": 0.07}, {"Pd": -0.06}], "moment_within_spheres_of_topmost_atoms_μB": [{"Mn": 4.36}, {"Mn": 4.19}], "their_moment_within_spheres_in_the_crystal_μB": [{"Mn": 4.22}, {"Mn": 4.22}]}, "ground_state": {"method": "r²SCAN", "program": "dft", "energy_above_hull_meV_per_atom": 0, "magnetic_order": "antiferromagnetic", "kind_of_order_is_decided_in_this_method": false}, "notes_on_the_results": {"notes": ["The cut breaks 26.3 Pd–Pd (2.73 to 2.79 Å), 13.1 Mn–Pd (2.75 to 2.79 Å) and 13.1 Ti–Pd (2.73 to 2.75 Å) bonds per nm², for the two new faces together.", "The remaining notes are on the crystal's structure and ground state.", "The magnetic order is undecided, since the lowest states are too close to rank with confidence."]}, "run_times": {"this_property": ["The learned potential PET-OMat, first guess at the structure, which DFT may not use (16 atoms): 7 s on 4 vCPUs (AMD EPYC).", "The learned potential PET-OMat, screening and relaxations of candidate slabs, 3 runs (at most 96 atoms): from 31 s (1 face) to 1.7 min (11 faces) on 16 vCPUs (AMD EPYC), summing to 2.8 min.", "r²SCAN relaxation in a fixed cell, 3 runs (spin-polarised, cell with vacuum): from 71 s (16 atoms, 100 k-points, 4 steps) to 10 min (80 atoms, 14 k-points, 4 steps) on 16 vCPUs (Intel Xeon), summing to 15 min.", "r²SCAN single point, 6 runs (spin-polarised): from 46 s (16 atoms, 980 k-points) to 8.6 min (80 atoms, 30 k-points, cell with vacuum) on 16 vCPUs, summing to 23 min.", "Together these used 11 vCPU-hours.", "These runs were for 3 cuts of its faces together."]}}